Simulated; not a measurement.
{"material": "TiSe on SiGe(001)", "family": "metallic compounds on silicon and germanium", "design": {"semiconductor": "SiGe", "face": "(001)", "contact": "TiSe"}, "name": "TiSe on SiGe(001)", "semiconductor": "SiGe", "semiconductor_face": "(001)", "contact": "TiSe", "contact_structure": "relaxed from COD 1538229", "contact_space_group": "Pnma", "spin": "none, so any magnetic order is left out", "terminating_element": null, "segregated_element": null, "method": "Periodic cells of alternating semiconductor and contact, each with two interfaces and its own orientation of the contact, which takes the strain. The learned potential PET-MAD chose each cell's endings and arrangement. Our DFT code then relaxed all but the semiconductor's middle in r²SCAN (PAW, 480 eV). A barrier joins r²SCAN's Fermi level to the bulk's HSE06 band edges through the electrostatic potential in that middle, with spin–orbit coupling in the valence edge. It and the interface energy are means of the cell's two interfaces. The interface energy is against the bulk semiconductor and the strained contact, whose strain energy is the learned potential's, at the chemical potentials given, which are in the middle of any range that is left free, and against the pure element for any added atoms. That with no reservoir has each cell at the potentials that favour it least, of those that the two crystals allow. A relaxation has settled once its forces are under 0.12 eV/Å and the next step promises under 0.03 eV, or once they are under 0.35 eV/Å and two steps have gained under 0.03 eV.", "check_against_measurements": {"summary": "This method failed its comparison with measurements on such contacts. Against published barriers of 12 compound contacts on Si and Ge, half of them sputtered nitrides and most with one reading, it was 0.30 eV off (root mean square). The difference between two contacts was 0.36 eV off, which is worse than the 0.26 eV of predicting none, and had the right sign in only 7 of 18 pairs that differ by 0.2 eV or more. Three of the nitrides, including the worst miss, had an amorphous layer at the interface, which the calculation lacks, but it fails without them too. SiGe and interface energies are unchecked. So these values are this method's, and aren't known to be a real contact's.", "properties": {}}, "notes": ["every interface is clean and at 0 K; the search lets the outer 3 to 4 Å of each crystal mix, which for a reactive metal can take up most or all of the contact, as that may be only 11 Å thick", "the search is short and can miss the lowest arrangement, and the barriers have no image lowering or band bending", "the k-mesh is shifted to leave out the zone's centre, so states at a band's very edge aren't sampled; a negative barrier means that the Fermi level lies in the band, and its size is rough", "VASP supplied the band edges' small steps from the k-mesh to the true extrema, and the spin–orbit shift", "SiGe is an ordered crystal, which stands for the alloy with equal parts"], "caution": "Some of these results are doubtful; see the notes after them.", "electron_barrier_eV": 0.88, "hole_barrier_eV": 0.16, "hse06_band_gap_eV": 1.03, "interface_energy_J_per_m2": 0.87, "interface_energy_with_no_reservoir_J_per_m2": 1.43, "values_are": "means over the cells", "cells_without_a_result": 0, "barrier_standard_error_eV": 0.1, "barrier_standard_error_is": "from the 0.14 eV by which such a contact's cells usually scatter", "chemical_potentials_against_the_elements_eV": {"Si": 0.01, "Ge": 0.01, "Ti": -1.27, "Se": -1.27}, "cells": [{"contact_face": "(010)", "contact_strains_percent": [-0.7, -4.0], "area_angstrom2": 76.9, "formula": "Ge45Se37Si44Ti32", "electron_barrier_eV": 0.83, "hole_barrier_eV": 0.2, "interface_energy_J_per_m2": 0.97, "k_mesh": [4, 4, 1], "largest_force_eV_per_angstrom": 0.076, "relaxation_settled": true, "thickest_mixed_layer_angstrom": 0.0, "contact_atoms": 69, "contact_atoms_over_3.6_angstrom_from_the_semiconductors": 57, "structure_from_the_learned_potential": {"lattice_angstrom": [[3.921, 7.841, 0.0], [-7.841, 3.921, 0.0], [0.303, 1.214, 42.085]], "species": ["Se", "Ti", "Ti", "Se", "Ti", "Se", "Se", "Ti", "Ti", "Ti", "Se", "Se", "Se", "Se", "Se", "Si", "Si", "Si", "Si", "Ge", "Ge", "Ge", "Ge", "Ge", "Si", "Si", "Si", "Si", "Si", "Ge", "Ge", "Ge", "Ge", "Ge", "Si", "Si", "Si", "Si", "Si", "Ge", "Ge", "Ge", "Ge", "Ge", "Si", "Si", "Si", "Si", "Si", "Ge", "Ge", "Ge", "Ge", "Ge", "Si", "Si", "Si", "Si", "Si", "Ge", "Ge", "Ge", "Ge", "Ge", "Si", "Si", "Si", "Si", "Si", "Ge", "Ge", "Ge", "Ge", "Ge", "Si", "Si", "Si", "Si", "Si", "Ge", "Ge", "Ge", "Ge", "Ge", "Si", "Si", "Si", "Si", "Si", "Ge", "Ge", "Ge", "Ge", "Ge", "Si", "Si", "Si", "Si", "Si", "Ge", "Ge", "Ge", "Ge", "Ge", "Se", "Se", "Se", "Ti", "Se", "Ti", "Ti", "Se", "Se", "Se", "Ti", "Se", "Ti", "Ti", "Ti", "Ti", "Ti", "Ti", "Se", "Se", "Se", "Se", "Se", "Se", "Se", "Se", "Ti", "Ti", "Ti", "Ti", "Ti", "Ti", "Ti", "Ti", "Se", "Se", "Se", "Se", "Se", "Se", "Se", "Se", "Ti", "Ti", "Ti", "Ti", "Ti", "Ti", "Ti", "Ti", "Se", "Se", "Se", "Se"], "cartesian_positions_angstrom": [[-1.442, 9.198, -15.872], [-0.73, 1.061, -15.832], [-2.577, 6.939, -15.797], [-4.434, 5.004, -15.811], [-2.153, 3.813, -15.779], [1.518, 6.744, -15.809], [0.531, 3.239, -15.77], [-4.033, 9.649, -15.674], [-0.173, 7.758, -14.31], [-4.579, 3.124, -14.232], [-1.369, 5.598, -14.087], [-7.188, 3.734, -13.988], [-2.356, 1.956, -13.955], [-4.199, 7.863, -13.871], [0.145, 3.92, -11.789], [-0.714, 7.878, -11.787], [-3.152, 7.87, -11.74], [-4.55, 3.92, -11.735], [-6.953, 3.936, -11.626], [-3.905, 5.909, -10.488], [-3.806, 9.807, -10.446], [-0.073, 5.909, -10.425], [0.068, 1.976, -10.403], [-0.13, 9.8, -10.394], [1.983, 5.927, -9.146], [-1.992, 1.932, -9.126], [-2.006, 5.803, -9.011], [-5.819, 5.965, -9.007], [-1.976, 9.803, -8.892], [1.969, 7.844, -7.686], [1.969, 4.002, -7.654], [-1.971, 3.854, -7.646], [-1.973, 7.786, -7.603], [-5.868, 3.977, -7.601], [0.013, 7.83, -6.257], [-3.913, 3.915, -6.23], [-3.932, 7.846, -6.233], [-0.009, 0.014, -6.249], [-0.0, 3.924, -6.261], [-3.921, 1.96, -4.852], [-3.921, 5.881, -4.852], [-3.921, 9.802, -4.852], [0.0, 1.96, -4.852], [0.0, 5.881, -4.852], [1.96, 5.881, -3.465], [-1.96, 1.96, -3.465], [-1.96, 5.881, -3.465], [-1.96, 9.802, -3.465], [-5.881, 5.881, -3.465], [1.96, 7.841, -2.079], [-1.96, 3.921, -2.079], [-1.96, 7.841, -2.079], [-5.881, 3.921, -2.079], [1.96, 3.921, -2.079], [-3.921, 7.841, -0.693], [0.0, 0.0, -0.693], [0.0, 3.921, -0.693], [0.0, 7.841, -0.693], [-3.921, 3.921, -0.693], [-3.921, 9.802, 0.693], [0.0, 1.96, 0.693], [0.0, 5.881, 0.693], [-3.921, 1.96, 0.693], [-3.921, 5.881, 0.693], [-1.96, 5.881, 2.079], [-1.96, 9.802, 2.079], [-5.881, 5.881, 2.079], [1.96, 5.881, 2.079], [-1.96, 1.96, 2.079], [-1.96, 7.841, 3.465], [-5.881, 3.921, 3.465], [1.96, 3.921, 3.465], [1.96, 7.841, 3.465], [-1.96, 3.921, 3.465], [0.0, 3.921, 4.852], [0.0, 7.841, 4.852], [-3.921, 3.921, 4.852], [-3.921, 7.841, 4.852], [0.0, 0.0, 4.852], [0.001, 5.874, 6.246], [-3.889, 1.954, 6.248], [-3.92, 5.878, 6.254], [-3.943, 9.797, 6.235], [-0.008, 1.973, 6.241], [-1.962, 9.732, 7.574], [-5.899, 5.938, 7.629], [-1.95, 5.784, 7.648], [1.947, 5.926, 7.662], [-1.934, 1.985, 7.686], [-5.897, 3.892, 8.863], [-1.936, 7.749, 8.966], [1.91, 3.996, 9.071], [1.954, 7.891, 9.097], [-1.951, 3.889, 9.178], [-3.891, 7.788, 10.354], [-7.75, 3.897, 10.382], [-4.057, 3.927, 10.384], [-0.049, 7.882, 10.46], [0.014, 4.041, 10.648], [0.899, 1.933, 11.539], [-3.204, 9.731, 11.582], [-0.715, 9.869, 11.733], [-4.399, 5.897, 11.747], [0.624, 6.077, 11.948], [-1.178, 6.705, 13.674], [-2.002, 3.126, 13.785], [-4.065, 9.193, 13.797], [-4.214, 4.319, 13.876], [-6.879, 4.949, 13.888], [0.023, 8.938, 14.064], [-2.273, 8.167, 15.499], [0.835, 4.469, 15.551], [-4.118, 6.18, 15.558], [1.775, 7.984, 15.566], [-1.859, 4.986, 15.579], [-1.166, 10.455, 15.623], [-3.793, 10.898, 15.588], [-0.354, 2.275, 15.679], [-4.21, 4.372, 17.394], [1.623, 6.2, 17.391], [0.076, 8.983, 17.317], [-5.883, 7.052, 17.411], [-2.027, 3.162, 17.41], [-3.96, 9.03, 17.356], [-1.063, 6.741, 17.361], [-6.914, 4.772, 17.398], [-5.075, 2.587, 19.136], [0.752, 4.548, 19.171], [-4.128, 6.218, 19.167], [1.755, 8.119, 19.142], [-2.221, 8.169, 19.155], [-0.275, 2.265, 19.156], [-1.934, 5.014, 19.181], [-3.871, 10.857, 19.165], [-4.205, 4.33, 20.929], [1.673, 6.272, 20.921], [0.008, 9.002, 20.938], [-5.889, 7.027, 20.93], [-2.013, 3.116, 20.936], [-3.97, 9.0, 20.934], [-1.037, 6.735, 20.932], [-6.914, 4.75, 20.941], [-5.077, 2.596, 22.722], [0.743, 4.546, 22.676], [-4.131, 6.22, 22.696], [1.767, 8.107, 22.708], [-2.225, 8.178, 22.711], [-0.278, 2.256, 22.735], [-1.939, 5.013, 22.677], [-3.862, 10.86, 22.705], [-4.228, 4.373, 24.466], [1.609, 6.187, 24.457], [0.103, 8.975, 24.492], [-5.902, 7.049, 24.432], [-2.028, 3.18, 24.469], [-3.971, 9.058, 24.524], [-1.052, 6.734, 24.472], [-6.935, 4.772, 24.53]]}, "structure_relaxed_in_r2scan": {"lattice_angstrom": [[3.921, 7.841, 0.0], [-7.841, 3.921, 0.0], [0.276, 1.232, 42.086]], "species": ["Se", "Ti", "Ti", "Se", "Ti", "Se", "Se", "Ti", "Ti", "Ti", "Se", "Se", "Se", "Se", "Se", "Si", "Si", "Si", "Si", "Ge", "Ge", "Ge", "Ge", "Ge", "Si", "Si", "Si", "Si", "Si", "Ge", "Ge", "Ge", "Ge", "Ge", "Si", "Si", "Si", "Si", "Si", "Ge", "Ge", "Ge", "Ge", "Ge", "Si", "Si", "Si", "Si", "Si", "Ge", "Ge", "Ge", "Ge", "Ge", "Si", "Si", "Si", "Si", "Si", "Ge", "Ge", "Ge", "Ge", "Ge", "Si", "Si", "Si", "Si", "Si", "Ge", "Ge", "Ge", "Ge", "Ge", "Si", "Si", "Si", "Si", "Si", "Ge", "Ge", "Ge", "Ge", "Ge", "Si", "Si", "Si", "Si", "Si", "Ge", "Ge", "Ge", "Ge", "Ge", "Si", "Si", "Si", "Si", "Si", "Ge", "Ge", "Ge", "Ge", "Ge", "Se", "Se", "Se", "Ti", "Se", "Ti", "Ti", "Se", "Se", "Se", "Ti", "Se", "Ti", "Ti", "Ti", "Ti", "Ti", "Ti", "Se", "Se", "Se", "Se", "Se", "Se", "Se", "Se", "Ti", "Ti", "Ti", "Ti", "Ti", "Ti", "Ti", "Ti", "Se", "Se", "Se", "Se", "Se", "Se", "Se", "Se", "Ti", "Ti", "Ti", "Ti", "Ti", "Ti", "Ti", "Ti", "Se", "Se", "Se", "Se"], "cartesian_positions_angstrom": [[-1.424, 9.167, -15.828], [-0.684, 1.069, -15.773], [-2.53, 6.912, -15.806], [-4.385, 4.951, -15.787], [-2.112, 3.781, -15.755], [1.536, 6.756, -15.787], [0.554, 3.23, -15.759], [-4.049, 9.635, -15.668], [-0.123, 7.745, -14.254], [-4.548, 3.1, -14.181], [-1.374, 5.614, -14.05], [-7.145, 3.717, -13.956], [-2.332, 1.95, -13.919], [-4.217, 7.869, -13.859], [0.176, 3.927, -11.78], [-0.738, 7.881, -11.756], [-3.177, 7.881, -11.719], [-4.571, 3.923, -11.704], [-6.974, 3.954, -11.574], [-3.92, 5.907, -10.474], [-3.832, 9.815, -10.426], [-0.072, 5.917, -10.404], [0.046, 1.998, -10.376], [-0.135, 9.796, -10.383], [1.97, 5.93, -9.113], [-2.008, 1.94, -9.1], [-2.01, 5.806, -9.003], [-5.833, 5.951, -8.992], [-1.979, 9.799, -8.888], [1.965, 7.849, -7.667], [1.958, 3.993, -7.644], [-1.978, 3.862, -7.634], [-1.98, 7.789, -7.605], [-5.873, 3.966, -7.598], [0.004, 7.831, -6.252], [-3.919, 3.914, -6.226], [-3.936, 7.844, -6.232], [-0.008, 0.016, -6.244], [-0.005, 3.924, -6.253], [-3.921, 1.96, -4.852], [-3.921, 5.881, -4.852], [-3.921, 9.802, -4.852], [0.0, 1.96, -4.852], [0.0, 5.881, -4.852], [1.96, 5.881, -3.465], [-1.96, 1.96, -3.465], [-1.96, 5.881, -3.465], [-1.96, 9.802, -3.465], [-5.881, 5.881, -3.465], [1.96, 7.841, -2.079], [-1.96, 3.921, -2.079], [-1.96, 7.841, -2.079], [-5.881, 3.921, -2.079], [1.96, 3.921, -2.079], [-3.921, 7.841, -0.693], [0.0, 0.0, -0.693], [0.0, 3.921, -0.693], [0.0, 7.841, -0.693], [-3.921, 3.921, -0.693], [-3.921, 9.802, 0.693], [0.0, 1.96, 0.693], [0.0, 5.881, 0.693], [-3.921, 1.96, 0.693], [-3.921, 5.881, 0.693], [-1.96, 5.881, 2.079], [-1.96, 9.802, 2.079], [-5.881, 5.881, 2.079], [1.96, 5.881, 2.079], [-1.96, 1.96, 2.079], [-1.96, 7.841, 3.465], [-5.881, 3.921, 3.465], [1.96, 3.921, 3.465], [1.96, 7.841, 3.465], [-1.96, 3.921, 3.465], [0.0, 3.921, 4.852], [0.0, 7.841, 4.852], [-3.921, 3.921, 4.852], [-3.921, 7.841, 4.852], [0.0, 0.0, 4.852], [0.004, 5.875, 6.244], [-3.892, 1.956, 6.243], [-3.914, 5.88, 6.253], [-3.937, 9.797, 6.236], [-0.009, 1.974, 6.237], [-1.957, 9.731, 7.575], [-5.897, 5.932, 7.616], [-1.94, 5.8, 7.646], [1.95, 5.934, 7.652], [-1.937, 1.992, 7.672], [-5.897, 3.89, 8.851], [-1.931, 7.76, 8.978], [1.934, 3.99, 9.051], [1.945, 7.901, 9.078], [-1.934, 3.895, 9.161], [-3.887, 7.782, 10.358], [-7.766, 3.908, 10.361], [-4.043, 3.955, 10.346], [-0.036, 7.866, 10.471], [0.038, 4.061, 10.623], [0.892, 1.938, 11.507], [-3.216, 9.747, 11.557], [-0.727, 9.913, 11.709], [-4.42, 5.893, 11.738], [0.7, 6.069, 11.958], [-1.218, 6.728, 13.641], [-2.031, 3.129, 13.723], [-4.069, 9.209, 13.788], [-4.247, 4.29, 13.834], [-6.88, 4.944, 13.862], [0.038, 8.904, 13.975], [-2.266, 8.14, 15.482], [0.817, 4.485, 15.547], [-4.12, 6.144, 15.528], [1.774, 8.029, 15.558], [-1.864, 4.968, 15.542], [-1.142, 10.399, 15.582], [-3.814, 10.916, 15.568], [-0.357, 2.309, 15.62], [-4.219, 4.334, 17.35], [1.647, 6.23, 17.357], [0.059, 8.972, 17.344], [-5.867, 7.065, 17.372], [-2.031, 3.166, 17.377], [-3.957, 9.034, 17.322], [-1.066, 6.734, 17.332], [-6.929, 4.81, 17.348], [-5.075, 2.574, 19.128], [0.796, 4.532, 19.157], [-4.128, 6.164, 19.14], [1.752, 8.104, 19.139], [-2.23, 8.162, 19.12], [-0.272, 2.272, 19.152], [-1.914, 5.007, 19.142], [-3.878, 10.864, 19.123], [-4.212, 4.324, 20.938], [1.671, 6.273, 20.929], [0.013, 9.003, 20.928], [-5.864, 7.023, 20.922], [-2.005, 3.149, 20.935], [-3.956, 9.037, 20.933], [-1.063, 6.752, 20.93], [-6.937, 4.763, 20.942], [-5.075, 2.578, 22.739], [0.788, 4.524, 22.693], [-4.13, 6.177, 22.724], [1.754, 8.103, 22.723], [-2.227, 8.17, 22.738], [-0.272, 2.262, 22.749], [-1.926, 4.999, 22.714], [-3.881, 10.867, 22.738], [-4.218, 4.344, 24.494], [1.64, 6.214, 24.492], [0.063, 8.973, 24.507], [-5.888, 7.056, 24.481], [-2.028, 3.173, 24.508], [-3.971, 9.054, 24.549], [-1.04, 6.729, 24.495], [-6.941, 4.793, 24.576]]}}, {"contact_face": "(110)", "contact_strains_percent": [6.9, -5.8], "area_angstrom2": 92.2, "formula": "Ge60Se36Si60Ti32", "electron_barrier_eV": 0.92, "hole_barrier_eV": 0.11, "interface_energy_J_per_m2": 0.78, "k_mesh": [4, 2, 1], "largest_force_eV_per_angstrom": 0.109, "relaxation_settled": true, "thickest_mixed_layer_angstrom": 0.0, "contact_atoms": 68, "contact_atoms_over_3.6_angstrom_from_the_semiconductors": 46, "structure_from_the_learned_potential": {"lattice_angstrom": [[7.841, 0.0, 0.0], [0.0, 11.762, 0.0], [-0.518, -0.077, 41.817]], "species": ["Se", "Se", "Se", "Se", "Ti", "Ti", "Ti", "Ti", "Se", "Se", "Se", "Se", "Ti", "Ti", "Ti", "Ti", "Se", "Se", "Se", "Se", "Ge", "Ge", "Ge", "Ge", "Ge", "Ge", "Si", "Si", "Si", "Si", "Si", "Si", "Ge", "Ge", "Ge", "Ge", "Ge", "Ge", "Si", "Si", "Si", "Si", "Si", "Si", "Ge", "Ge", "Ge", "Ge", "Ge", "Ge", "Si", "Si", "Si", "Si", "Si", "Si", "Ge", "Ge", "Ge", "Ge", "Ge", "Ge", "Si", "Si", "Si", "Si", "Si", "Si", "Ge", "Ge", "Ge", "Ge", "Ge", "Ge", "Si", "Si", "Si", "Si", "Si", "Si", "Ge", "Ge", "Ge", "Ge", "Ge", "Ge", "Si", "Si", "Si", "Si", "Si", "Si", "Ge", "Ge", "Ge", "Ge", "Ge", "Ge", "Si", "Si", "Si", "Si", "Si", "Si", "Ge", "Ge", "Ge", "Ge", "Ge", "Ge", "Si", "Si", "Si", "Si", "Si", "Si", "Ge", "Ge", "Ge", "Ge", "Ge", "Ge", "Si", "Si", "Si", "Si", "Si", "Si", "Ge", "Ge", "Ge", "Ge", "Ge", "Ge", "Si", "Si", "Si", "Si", "Si", "Si", "Se", "Se", "Se", "Se", "Ti", "Ti", "Ti", "Ti", "Se", "Se", "Se", "Se", "Ti", "Ti", "Ti", "Ti", "Se", "Se", "Se", "Se", "Ti", "Ti", "Ti", "Ti", "Se", "Se", "Se", "Se", "Ti", "Ti", "Ti", "Ti", "Se", "Se", "Se", "Se", "Ti", "Ti", "Ti", "Ti", "Se", "Se", "Se", "Se", "Ti", "Ti", "Ti", "Ti"], "cartesian_positions_angstrom": [[0.551, 11.315, -17.932], [0.583, 5.425, -17.929], [4.579, 4.46, -17.889], [4.6, 10.348, -17.912], [6.142, 6.537, -17.173], [2.222, 3.491, -17.133], [6.122, 0.71, -17.125], [2.238, 9.433, -17.162], [3.685, 7.354, -16.421], [3.706, 1.498, -16.241], [7.684, 8.442, -16.355], [7.713, 2.52, -16.186], [1.402, 6.431, -15.741], [1.449, 0.327, -15.698], [5.329, 9.256, -15.738], [5.384, 3.561, -15.687], [6.629, 11.303, -14.881], [6.674, 5.726, -14.81], [2.751, 4.469, -14.835], [2.788, 10.007, -14.764], [1.929, 7.804, -13.485], [5.845, 7.897, -13.477], [1.9, 0.768, -13.141], [5.821, 3.186, -13.125], [5.917, 0.694, -12.821], [1.999, 3.261, -12.816], [7.815, 7.959, -12.026], [3.889, 7.734, -12.024], [3.826, 0.088, -11.811], [7.751, 3.854, -11.802], [0.083, 0.198, -11.645], [4.003, 3.742, -11.631], [3.897, 9.743, -10.59], [7.818, 5.957, -10.583], [7.843, 9.838, -10.496], [3.922, 5.862, -10.489], [0.028, 2.059, -10.192], [3.946, 1.872, -10.19], [5.851, 9.812, -9.124], [1.93, 5.88, -9.121], [1.971, 9.776, -9.104], [5.892, 5.916, -9.099], [5.903, 1.961, -8.868], [1.982, 1.968, -8.866], [5.876, 7.864, -7.687], [1.956, 7.827, -7.688], [5.883, 3.988, -7.616], [1.961, 11.701, -7.617], [5.887, 11.707, -7.608], [1.966, 3.982, -7.606], [3.92, -0.018, -6.233], [3.926, 3.949, -6.23], [3.916, 7.841, -6.272], [0.005, -0.027, -6.23], [0.0, 3.94, -6.232], [-0.004, 7.845, -6.273], [3.921, 1.96, -4.852], [3.921, 5.881, -4.852], [3.921, 9.802, -4.852], [0.0, 1.96, -4.852], [0.0, 5.881, -4.852], [0.0, 9.802, -4.852], [5.881, 9.802, -3.465], [5.881, 1.96, -3.465], [5.881, 5.881, -3.465], [1.96, 9.802, -3.465], [1.96, 1.96, -3.465], [1.96, 5.881, -3.465], [5.881, 0.0, -2.079], [5.881, 3.921, -2.079], [5.881, 7.841, -2.079], [1.96, 0.0, -2.079], [1.96, 3.921, -2.079], [1.96, 7.841, -2.079], [0.0, 7.841, -0.693], [0.0, 0.0, -0.693], [0.0, 3.921, -0.693], [3.921, 7.841, -0.693], [3.921, 0.0, -0.693], [3.921, 3.921, -0.693], [0.0, 9.802, 0.693], [0.0, 1.96, 0.693], [0.0, 5.881, 0.693], [3.921, 9.802, 0.693], [3.921, 1.96, 0.693], [3.921, 5.881, 0.693], [1.96, 5.881, 2.079], [1.96, 9.802, 2.079], [1.96, 1.96, 2.079], [5.881, 5.881, 2.079], [5.881, 9.802, 2.079], [5.881, 1.96, 2.079], [1.96, 7.841, 3.465], [1.96, 0.0, 3.465], [1.96, 3.921, 3.465], [5.881, 7.841, 3.465], [5.881, 0.0, 3.465], [5.881, 3.921, 3.465], [3.921, 3.921, 4.852], [3.921, 7.841, 4.852], [3.921, 0.0, 4.852], [7.841, 3.921, 4.852], [7.841, 7.841, 4.852], [7.841, 0.0, 4.852], [3.916, 5.85, 6.228], [3.921, 9.821, 6.23], [3.924, 1.961, 6.275], [7.842, 5.86, 6.23], [7.836, 9.831, 6.228], [7.846, 1.956, 6.276], [5.877, 5.821, 7.604], [1.955, 9.857, 7.604], [1.958, 5.806, 7.616], [5.878, 9.872, 7.616], [5.885, 1.972, 7.693], [1.965, 1.936, 7.694], [5.862, 7.838, 8.843], [1.938, 7.837, 8.844], [1.947, 3.882, 9.113], [5.912, 3.924, 9.121], [5.868, 0.027, 9.119], [1.988, 11.747, 9.128], [3.895, 7.945, 10.173], [7.815, 7.73, 10.179], [3.925, 3.951, 10.496], [0.002, 11.717, 10.509], [0.016, 3.845, 10.601], [3.936, 0.059, 10.608], [3.862, 6.073, 11.602], [7.779, 9.592, 11.62], [0.075, 5.946, 11.796], [3.999, 9.714, 11.804], [0.028, 1.827, 12.041], [3.955, 2.086, 12.037], [5.841, 6.578, 12.819], [1.924, 9.079, 12.825], [2.03, 6.712, 13.074], [5.948, 8.947, 13.097], [1.996, 2.013, 13.503], [5.911, 1.911, 13.512], [5.118, 11.568, 14.64], [1.234, 4.071, 14.688], [5.14, 5.354, 14.732], [1.267, 10.248, 14.777], [2.516, 6.269, 15.588], [2.546, 0.57, 15.648], [6.45, 9.458, 15.6], [6.479, 3.364, 15.654], [0.176, 7.28, 16.086], [0.192, 1.36, 16.254], [4.189, 8.309, 16.143], [4.207, 2.45, 16.326], [5.662, 0.367, 17.071], [1.773, 9.08, 17.04], [1.756, 3.24, 17.082], [5.676, 6.308, 17.052], [3.301, 11.217, 17.813], [3.32, 5.341, 17.789], [7.327, 4.379, 17.833], [7.357, 10.252, 17.836], [0.977, 0.605, 18.6], [1.014, 6.49, 18.446], [4.947, 3.5, 18.585], [4.966, 9.334, 18.455], [6.404, 1.425, 19.327], [6.447, 7.307, 19.294], [2.629, 2.414, 19.392], [2.632, 8.291, 19.342], [4.075, 0.309, 20.126], [4.097, 6.183, 20.094], [0.222, 3.249, 20.076], [0.216, 9.171, 20.088], [1.675, 11.262, 20.87], [1.656, 5.376, 20.795], [5.734, 4.351, 20.924], [5.715, 10.229, 20.849], [7.178, 0.553, 21.626], [7.17, 6.475, 21.639], [3.297, 3.543, 21.619], [3.316, 9.417, 21.59], [4.759, 1.435, 22.381], [4.761, 7.311, 22.33], [0.941, 2.423, 22.426], [0.983, 8.304, 22.39], [2.424, 0.404, 23.26], [2.446, 6.237, 23.129], [6.375, 3.24, 23.273], [6.417, 9.119, 23.112]]}, "structure_relaxed_in_r2scan": {"lattice_angstrom": [[7.841, 0.0, 0.0], [0.0, 11.762, 0.0], [-0.492, -0.078, 41.812]], "species": ["Se", "Se", "Se", "Se", "Ti", "Ti", "Ti", "Ti", "Se", "Se", "Se", "Se", "Ti", "Ti", "Ti", "Ti", "Se", "Se", "Se", "Se", "Ge", "Ge", "Ge", "Ge", "Ge", "Ge", "Si", "Si", "Si", "Si", "Si", "Si", "Ge", "Ge", "Ge", "Ge", "Ge", "Ge", "Si", "Si", "Si", "Si", "Si", "Si", "Ge", "Ge", "Ge", "Ge", "Ge", "Ge", "Si", "Si", "Si", "Si", "Si", "Si", "Ge", "Ge", "Ge", "Ge", "Ge", "Ge", "Si", "Si", "Si", "Si", "Si", "Si", "Ge", "Ge", "Ge", "Ge", "Ge", "Ge", "Si", "Si", "Si", "Si", "Si", "Si", "Ge", "Ge", "Ge", "Ge", "Ge", "Ge", "Si", "Si", "Si", "Si", "Si", "Si", "Ge", "Ge", "Ge", "Ge", "Ge", "Ge", "Si", "Si", "Si", "Si", "Si", "Si", "Ge", "Ge", "Ge", "Ge", "Ge", "Ge", "Si", "Si", "Si", "Si", "Si", "Si", "Ge", "Ge", "Ge", "Ge", "Ge", "Ge", "Si", "Si", "Si", "Si", "Si", "Si", "Ge", "Ge", "Ge", "Ge", "Ge", "Ge", "Si", "Si", "Si", "Si", "Si", "Si", "Se", "Se", "Se", "Se", "Ti", "Ti", "Ti", "Ti", "Se", "Se", "Se", "Se", "Ti", "Ti", "Ti", "Ti", "Se", "Se", "Se", "Se", "Ti", "Ti", "Ti", "Ti", "Se", "Se", "Se", "Se", "Ti", "Ti", "Ti", "Ti", "Se", "Se", "Se", "Se", "Ti", "Ti", "Ti", "Ti", "Se", "Se", "Se", "Se", "Ti", "Ti", "Ti", "Ti"], "cartesian_positions_angstrom": [[0.531, 11.312, -17.914], [0.573, 5.438, -17.929], [4.577, 4.467, -17.876], [4.619, 10.34, -17.914], [6.148, 6.563, -17.205], [2.23, 3.554, -17.16], [6.12, 0.73, -17.157], [2.244, 9.47, -17.179], [3.685, 7.354, -16.429], [3.686, 1.499, -16.249], [7.698, 8.452, -16.356], [7.706, 2.534, -16.182], [1.415, 6.425, -15.74], [1.461, 0.264, -15.659], [5.335, 9.238, -15.743], [5.379, 3.6, -15.662], [6.651, 11.286, -14.882], [6.682, 5.726, -14.799], [2.793, 4.493, -14.826], [2.809, 10.004, -14.75], [1.952, 7.777, -13.472], [5.874, 7.897, -13.463], [1.886, 0.775, -13.131], [5.808, 3.158, -13.119], [5.913, 0.672, -12.806], [1.997, 3.261, -12.804], [7.838, 7.954, -12.008], [3.91, 7.726, -12.009], [3.816, 0.08, -11.811], [7.741, 3.856, -11.809], [0.077, 0.181, -11.638], [4.0, 3.749, -11.627], [3.902, 9.747, -10.583], [7.821, 5.944, -10.576], [7.846, 9.839, -10.486], [3.924, 5.852, -10.478], [0.015, 2.056, -10.2], [3.935, 1.871, -10.195], [5.855, 9.818, -9.118], [1.934, 5.868, -9.113], [1.974, 9.765, -9.099], [5.894, 5.923, -9.093], [5.894, 1.969, -8.872], [1.971, 1.957, -8.872], [5.877, 7.869, -7.684], [1.956, 7.82, -7.684], [5.879, 3.99, -7.617], [1.958, 11.696, -7.62], [5.885, 11.717, -7.61], [1.963, 3.968, -7.608], [3.92, -0.017, -6.234], [3.923, 3.95, -6.23], [3.918, 7.839, -6.27], [0.003, -0.029, -6.231], [-0.002, 3.939, -6.233], [-0.003, 7.845, -6.27], [3.921, 1.96, -4.852], [3.921, 5.881, -4.852], [3.921, 9.802, -4.852], [0.0, 1.96, -4.852], [0.0, 5.881, -4.852], [0.0, 9.802, -4.852], [5.881, 9.802, -3.465], [5.881, 1.96, -3.465], [5.881, 5.881, -3.465], [1.96, 9.802, -3.465], [1.96, 1.96, -3.465], [1.96, 5.881, -3.465], [5.881, 0.0, -2.079], [5.881, 3.921, -2.079], [5.881, 7.841, -2.079], [1.96, 0.0, -2.079], [1.96, 3.921, -2.079], [1.96, 7.841, -2.079], [0.0, 7.841, -0.693], [0.0, 0.0, -0.693], [0.0, 3.921, -0.693], [3.921, 7.841, -0.693], [3.921, 0.0, -0.693], [3.921, 3.921, -0.693], [0.0, 9.802, 0.693], [0.0, 1.96, 0.693], [0.0, 5.881, 0.693], [3.921, 9.802, 0.693], [3.921, 1.96, 0.693], [3.921, 5.881, 0.693], [1.96, 5.881, 2.079], [1.96, 9.802, 2.079], [1.96, 1.96, 2.079], [5.881, 5.881, 2.079], [5.881, 9.802, 2.079], [5.881, 1.96, 2.079], [1.96, 7.841, 3.465], [1.96, 0.0, 3.465], [1.96, 3.921, 3.465], [5.881, 7.841, 3.465], [5.881, 0.0, 3.465], [5.881, 3.921, 3.465], [3.921, 3.921, 4.852], [3.921, 7.841, 4.852], [3.921, 0.0, 4.852], [7.841, 3.921, 4.852], [7.841, 7.841, 4.852], [7.841, 0.0, 4.852], [3.918, 5.85, 6.229], [3.922, 9.82, 6.232], [3.922, 1.963, 6.274], [7.843, 5.862, 6.23], [7.838, 9.833, 6.23], [7.843, 1.956, 6.274], [5.879, 5.834, 7.604], [1.957, 9.846, 7.607], [1.961, 5.81, 7.616], [5.882, 9.87, 7.618], [5.883, 1.98, 7.69], [1.962, 1.935, 7.69], [5.867, 7.846, 8.858], [1.943, 7.833, 8.858], [1.943, 3.88, 9.104], [5.91, 3.936, 9.116], [5.863, 0.037, 9.11], [1.987, 11.742, 9.122], [3.902, 7.932, 10.18], [7.822, 7.748, 10.187], [3.92, 3.956, 10.481], [-0.003, 11.72, 10.49], [0.014, 3.856, 10.588], [3.934, 0.058, 10.595], [3.848, 6.063, 11.61], [7.768, 9.613, 11.625], [0.085, 5.955, 11.805], [4.009, 9.714, 11.805], [0.01, 1.836, 12.02], [3.938, 2.089, 12.02], [5.836, 6.574, 12.811], [1.92, 9.098, 12.814], [2.03, 6.724, 13.079], [5.948, 8.948, 13.094], [1.972, 2.007, 13.481], [5.893, 1.932, 13.49], [5.111, 11.574, 14.626], [1.224, 4.075, 14.681], [5.105, 5.325, 14.72], [1.247, 10.267, 14.778], [2.517, 6.242, 15.572], [2.555, 0.584, 15.637], [6.439, 9.514, 15.564], [6.48, 3.369, 15.635], [0.178, 7.269, 16.084], [0.191, 1.348, 16.254], [4.204, 8.307, 16.153], [4.211, 2.451, 16.33], [5.654, 0.334, 17.085], [1.772, 9.063, 17.07], [1.749, 3.225, 17.107], [5.663, 6.249, 17.075], [3.28, 11.229, 17.814], [3.315, 5.335, 17.78], [7.328, 4.363, 17.832], [7.365, 10.255, 17.819], [0.985, 0.633, 18.587], [1.022, 6.505, 18.419], [4.953, 3.529, 18.566], [4.978, 9.382, 18.436], [6.403, 1.422, 19.33], [6.443, 7.308, 19.278], [2.64, 2.418, 19.406], [2.646, 8.292, 19.341], [4.066, 0.281, 20.133], [4.101, 6.159, 20.083], [0.226, 3.228, 20.085], [0.227, 9.132, 20.075], [1.664, 11.251, 20.867], [1.659, 5.368, 20.788], [5.742, 4.356, 20.928], [5.738, 10.238, 20.848], [7.175, 0.593, 21.64], [7.175, 6.495, 21.631], [3.3, 3.565, 21.632], [3.334, 9.444, 21.584], [4.759, 1.435, 22.379], [4.764, 7.308, 22.31], [0.958, 2.418, 22.44], [0.998, 8.305, 22.385], [2.424, 0.349, 23.279], [2.452, 6.203, 23.145], [6.379, 3.226, 23.298], [6.419, 9.097, 23.128]]}}], "notes_on_the_results": {"notes": ["at hole barriers under 0.13 eV the Fermi level is inside r²SCAN's own valence band, whose holes may hold the barrier up", "the search could add or remove atoms at the chemical potentials given, as if from a reservoir, and the interface energy includes what that gained; had the two crystals been their only source, with pure elements left over, the same cells would give 1.43 J/m², or less if those elements reacted in turn"]}, "run_times": ["structure search with the learned potential PET-MAD, 2 runs (158 to 188 atoms): 754 to 770 s each on 16 vCPUs (AMD EPYC).", "r²SCAN relaxation in our DFT code, 2 runs (158 to 188 atoms): 163 to 277 s each on 16 vCPUs (AMD EPYC).", "r²SCAN single point in our DFT code (158 atoms): 296 s on 60 vCPUs (AMD EPYC).", "r²SCAN single point in our DFT code (188 atoms): 101 s on 60 vCPUs (Intel Xeon)."]}